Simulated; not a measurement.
{"formula": "Ta4WMo3", "space_group": "Pmmm", "property": "optical response and colour of a metal", "method": {"name": "r²SCAN", "program": "dft", "known_error": "In our tests on 21 metals, its reflectance near 633 nm missed the measured one by 4 percentage points in the median, but by 19 to 28 in copper, TiN and AuAl₂, and in an earlier test by 38 in VN."}, "notes": ["The spectrum is that of independent particles, without local fields or spin–orbit coupling. The free electrons' damping isn't calculated, but taken as 0.1 eV. The transitions between bands are smeared by 0.1 eV, and their lifetimes, which would smooth peaks and dips, are left out.", "A reflectance is a flat surface's at normal incidence, and the colour is that of its mirror reflection in daylight. They and ε are means over polarisations. The film is free-standing and has that mean ε, and the sunlight is AM1.5G. The sphere is far smaller than the wavelength, and a value for a range is a mean over photon energy. The dip is the lowest clear local minimum from 390 to 750 nm, and its place is only rough.", "The lowest plasmon is taken as the first energy at which ε₁ rises through zero with an ε₂ under 2, or under 5 if that zero is sharp. The strongest peak of energy loss can lie far higher. Over 8 eV ε₁ often grazes zero, so the plasmon can be many eV wide, and another zero could have counted. Its energy hasn't been tested against measurement."], "values": {"unscreened_plasma_energy_of_free_electrons_eV": 7.61, "least_unscreened_plasma_energy_over_polarisations_eV": 7.19, "polarisation_of_plasmon_and_onset": "none, as they are those of the mean ε", "lowest_plasmon_eV": 14.94, "interband_onset_eV": null, "reflectance_percent": {"450 nm": 49, "550 nm": 49, "633 nm": 54, "650 nm": 55}, "permittivity_at_633_nm": {"ε1": -2.9, "ε2": 16}, "dip_in_reflectance": {"wavelength_nm": 490, "reflectance_percent": 47}, "interband_ε2": {"0.5 eV": 44, "0.75 eV": 30, "1 eV": 26, "1.25 eV": 27, "1.5 eV": 22, "2 eV": 15, "3 eV": 19, "5 eV": 19}, "plasmonic_quality_−ε1/ε2_at_633_nm": 0.18, "colour_CIELAB": {"L*": 76, "a*": 3, "b*": 1, "C*": 3}, "sunlight_absorbed_by_an_opaque_piece_percent": 34, "daylight_through_a_10_nm_film_percent": 27, "width_of_hyperbolic_range_eV": 0.0, "absorption_of_a_small_sphere_in_water_um2_per_um3": {"400 to 700 nm": 14, "700 to 1350 nm": 4.2}, "mean_interband_ε2_from_800_to_2500_nm": 29}, "structure": {"cell": {"a": 3.222, "b": 4.55, "c": 9.097}, "sites": [["Ta", "1a", 0, 0, 0], ["Ta", "1c", 0, 0, 0.5], ["Ta", "2r", 0, 0.5, 0.2511], ["W", "1f", 0.5, 0.5, 0], ["Mo", "1h", 0.5, 0.5, 0.5], ["Mo", "2s", 0.5, 0, 0.2495]], "relaxed_in": "r²SCAN", "starting_structure": "a calculated one from the Alexandria database"}, "ground_state": {"method": "r²SCAN", "program": "dft", "energy_above_hull_meV_per_atom": 7, "magnetic_order": "none"}, "notes_on_the_results": {"notes": ["The free electrons' plasma energy is 7.61 eV (7.9 along a, 7.7 along b and 7.2 along c). The mean ε₁ first rises through zero at 2.14 eV, but with an ε₂ of 16 that is too damped to count as a plasmon. The lowest zero that is sharp, or has little loss, is the plasmon at 14.94 eV.", "Up to 8 eV, the mean ε₂ of the transitions between bands has a local peak of 21 at 4.3 eV. It is already over 1 at 0.3 eV, the lowest energy that is looked at, so no onset is given. A clear window, in which it stays under 1 just above the plasmon, is looked for only where the plasmon lies under 5 eV.", "The absorption of a small sphere of it in water has no strong, clear peak between 0.5 and 5 eV, but rises to 28 μm² per μm³ by 5 eV. The sphere's plasmon needs ε₁ near −3.5 and a small ε₂.", "From 4.35 eV to 4.48 eV, ε₁ is negative for one polarisation and positive for another. But to count as hyperbolic it has to be larger in size than ε₂ in both, and no such range is 0.05 eV wide. Within that stretch it comes nearest at 4.40 eV, where ε is −0.08 + 19i along a, 0.50 + 20i along b and 0.69 + 21i along c."]}, "run_times": {"this_property": ["r²SCAN single point with independent-particle optics (8 atoms, 440 k-points, 220-point k-mesh for the optics, 137 bands, k·p interpolation between the k-points): 2.6 min on 4 vCPUs (AMD EPYC)."]}}